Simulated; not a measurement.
{"formula": "Mg4Ni3Cu", "space_group": "P4/mmm", "property": "optical response and colour of a metal", "method": {"name": "r²SCAN", "program": "dft", "known_error": "In our tests on 21 metals, its reflectance near 633 nm missed the measured one by 4 percentage points in the median, but by 19 to 28 in copper, TiN and AuAl₂, and in an earlier test by 38 in VN."}, "notes": ["The spectrum is that of independent particles, without local fields or spin–orbit coupling. The free electrons' damping isn't calculated, but taken as 0.1 eV. The transitions between bands are smeared by 0.1 eV, and their lifetimes, which would smooth peaks and dips, are left out.", "A reflectance is a flat surface's at normal incidence, and the colour is that of its mirror reflection in daylight. They and ε are means over polarisations. The film is free-standing and has that mean ε, and the sunlight is AM1.5G. The sphere is far smaller than the wavelength, and a value for a range is a mean over photon energy. The dip is the lowest clear local minimum from 390 to 750 nm, and its place is only rough.", "These are the figures of the magnetic order that is given, and can change much with that order. The plasma energy and colour can be far off if the moments are false.", "The lowest plasmon is taken as the first energy at which ε₁ rises through zero with an ε₂ under 2, or under 5 if that zero is sharp. The strongest peak of energy loss can lie far higher. Over 8 eV ε₁ often grazes zero, so the plasmon can be many eV wide, and another zero could have counted. Its energy hasn't been tested against measurement."], "caution": "The crystal's structure or ground state is in some doubt; see the notes after the results.", "structure": {"cell": {"a": 4.315, "c": 6.057}, "sites": [["Mg", "4i", 0, 0.5, 0.2462], ["Ni", "1a", 0, 0, 0], ["Ni", "1b", 0, 0, 0.5], ["Ni", "1c", 0.5, 0.5, 0], ["Cu", "1d", 0.5, 0.5, 0.5]], "relaxed_in": "r²SCAN", "starting_structure": "a calculated one from the Alexandria database"}, "values": {"unscreened_plasma_energy_of_free_electrons_eV": 6.0, "least_unscreened_plasma_energy_over_polarisations_eV": 5.64, "polarisation_of_plasmon_and_onset": "none, as they are those of the mean ε", "lowest_plasmon_eV": 14.08, "interband_onset_eV": null, "reflectance_percent": {"450 nm": 55, "550 nm": 54, "633 nm": 58, "650 nm": 59}, "permittivity_at_633_nm": {"ε1": -5.9, "ε2": 13}, "dip_in_reflectance": {"wavelength_nm": 560, "reflectance_percent": 54}, "interband_ε2": {"0.5 eV": 105, "0.75 eV": 33, "1 eV": 21, "1.25 eV": 15, "1.5 eV": 13, "2 eV": 12, "3 eV": 13, "5 eV": 4.1}, "plasmonic_quality_−ε1/ε2_at_633_nm": 0.46, "colour_CIELAB": {"L*": 79, "a*": 2, "b*": -1, "C*": 2}, "sunlight_absorbed_by_an_opaque_piece_percent": 31, "daylight_through_a_10_nm_film_percent": 31, "width_of_hyperbolic_range_eV": 0.0, "absorption_of_a_small_sphere_in_water_um2_per_um3": {"400 to 700 nm": 19, "700 to 1350 nm": 5.0}, "mean_interband_ε2_from_800_to_2500_nm": 30}, "ground_state": {"method": "r²SCAN", "program": "dft", "energy_above_hull_meV_per_atom": 64, "magnetic_order": "ferromagnetic"}, "notes_on_the_results": {"notes": ["The free electrons' plasma energy is 6.00 eV (6.2 across c and 5.6 along c). With the transitions between bands, the lowest plasmon lies at 14.08 eV, where the mean ε₁ rises through zero and ε₂, with the free electrons' part, is 0.61.", "The mean ε₂ of the transitions between bands is already over 1 at 0.3 eV, the lowest energy that is looked at, so no onset is given. A clear window, in which it stays under 1 just above the plasmon, is looked for only where the plasmon lies under 5 eV.", "The absorption of a small sphere of it in water has no strong, clear peak between 0.5 and 5 eV, but rises to 120 μm² per μm³ by 5 eV. The sphere's plasmon needs ε₁ near −3.5 and a small ε₂.", "The remaining notes are on the crystal's structure and ground state.", "DFT often gives a metal weak moments that the real one lacks, so this one's may not be real."]}, "run_times": {"this_property": ["r²SCAN single point with independent-particle optics (8 atoms, 768 k-points, 384-point k-mesh for the optics, 111 bands, k·p interpolation between the k-points, spin-polarised): 81 s on 4 vCPUs (AMD EPYC)."]}}